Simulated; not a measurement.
{"formula": "LaPt2Au10", "space_group": "Fmmm", "property": "relaxed structure and formation energy", "method": {"name": "r²SCAN", "program": "dft", "known_error": "On alloys and other crystals with few anions or none in our tests, it missed measured formation enthalpies by 0.05 eV per atom and volumes by 1.5% on average. Its competing phases and elements may have used any of our builds. Put on one zero, their energies agreed within 0.13 meV per atom in nine of ten, but about one magnetic run in fifty ended in another state."}, "notes": ["A learned potential took the relaxation's first steps, and DFT finished it. No distortion of lower symmetry was looked for, except any that an order of spins or orbitals brings, so the crystal may be unstable against one.", "The values with spin–orbit coupling rest on a further run, with no atom moved. All the others leave it out.", "The hull is built from a list of measured and predicted phases of these elements, in the same method. Most of those were relaxed by a learned potential and then loosely by DFT, which in a few left the potential's cell as it was.", "In our tests the cohesive energies of 22 transition metals missed by 0.4 eV per atom on average, and a compound carries its elements' errors in proportion.", "The states at the Fermi level are averaged over about 0.1 eV.", "A label such as Au1 counts that element's sites, in the structure's order.", "The formation energy is relative to double hcp La, fcc Pt and fcc Au.", "Our list of phases has no other structure of this formula, so none was compared."], "structure": {"cell": {"a": 5.667, "b": 12.981, "c": 13.391}, "sites": [["La", "4a", 0, 0, 0], ["Pt", "8e", 0.25, 0.25, 0], ["Au", "8d", 0.25, 0, 0.25], ["Au", "16m", 0, 0.1087, 0.3926], ["Au", "16m", 0, 0.1741, 0.1682]], "relaxed_in": "r²SCAN", "before_relaxation": {"source": "a calculated one from the Alexandria database", "space_group": "Fmmm", "cell": {"a": 5.685, "b": 13.163, "c": 13.539}, "sites": [["La", "4a", 0, 0, 0], ["Pt", "8e", 0.25, 0.25, 0], ["Au", "8d", 0.25, 0, 0.25], ["Au", "16m", 0, 0.1083, 0.3932], ["Au", "16m", 0, 0.1746, 0.1684]]}}, "values": {"formation_energy_eV_per_atom": -0.276, "energy_above_hull_meV_per_atom": 50, "cohesive_energy_eV_per_atom": 4.08, "band_gap_eV": 0.0, "states_at_fermi_level_per_eV_per_atom": 0.35, "unenhanced_sommerfeld_coefficient_mJ_per_K2_per_mol_of_atoms": 0.82, "density_g_per_cm3": 16.85, "volume_Å3_per_atom": 18.94, "magnetic_order": "none", "formation_energy_with_spin_orbit_eV_per_atom": -0.275, "band_gap_with_spin_orbit_eV": 0.0, "states_at_fermi_level_with_spin_orbit_per_eV_per_atom": 0.36, "dimensions_of_bonding": 3, "is_polar": false, "nearest_neighbours_Å": {"Pt–Au": 2.73, "Au–Au": 2.76, "La–Au": 3.19}, "neighbours": {"La": "16 Au (4 at 3.19, 8 at 3.48 and 4 at 3.64 Å) and 4 Pt at 3.54 Å", "Pt": "8 Au (4 at 2.73 and 4 at 2.84 Å), 2 Pt at 2.83 Å and 2 La at 3.54 Å [icosahedron]", "Au1": "10 Au (4 at 2.76, 2 at 2.83 and 4 at 2.88 Å) and 2 La at 3.64 Å [icosahedron]", "Au2": "2 Pt at 2.73 Å, 8 Au at 2.76 to 3.12 Å and 2 La at 3.48 Å [distorted icosahedron]", "Au3": "2 Pt at 2.84 Å, 11 Au at 2.88 to 3.58 Å and 1 La at 3.19 Å"}, "lowest_mixture_of_other_formulas": [{"formula": "Au", "share_of_atoms": 0.538}, {"formula": "LaPt2Au3", "space_group": "Imm2", "share_of_atoms": 0.462, "formation_energy_eV_per_atom": -0.707, "structure_is_by_analogy": true}], "energy_above_that_mixture_meV_per_atom": 50}, "notes_on_the_results": {"notes": ["No lower state came from starting with parallel or opposed spins."]}, "run_times": {"relaxation_and_ground_state": ["The learned potential PET-MAD, first guess at the structure, which DFT may not use (13 atoms): 20 s on 4 vCPUs (AMD EPYC).", "r²SCAN single point, 3 runs (13 atoms): from 22 s (192 k-points, light settings) to 31 s (160 k-points, light settings) on 4 vCPUs (Intel Xeon), summing to 79 s.", "r²SCAN single point, 9 runs: from 12 s (13 atoms, 160 k-points, spin-polarised, light settings) to 1.7 min (26 atoms, 96 k-points, spin-polarised, light settings) on 16 vCPUs, summing to 4.5 min.", "r²SCAN relaxation (13 atoms, 160 k-points, 6 steps): 18 s on 16 vCPUs (Intel Xeon).", "r²SCAN single point with band energies (13 atoms, 180 k-points, bands at 160 k-points): 25 s on 16 vCPUs (Intel Xeon).", "r²SCAN single point with density of states (13 atoms, 5×5×5 k-mesh, 10×10×10 k-mesh for the density of states): 8 s on 16 vCPUs (AMD EPYC).", "r²SCAN+SOC single point with density of states (13 atoms, 5×5×5 k-mesh, 10×10×10 k-mesh for the density of states): 67 s on 16 vCPUs (Intel Xeon).", "Together these used 1.8 vCPU-hours."]}}